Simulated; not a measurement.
{"formula": "Ba2O(SO4)", "space_group": "C2/m", "property": "Bader charges", "method": {"name": "r²SCAN, with Bader's analysis of the density", "program": "our DFT code", "known_error": "In our tests on over 100 crystals, our DFT code's and VASP's mean charges of an element differed by 0.01 e in the median, and by about 0.3 e at most, in perchlorates, where our DFT code's match a calculation with all the electrons."}, "notes": ["Sites are numbered by element in the order of the structure's list, and are given only where an element's atoms differ by 0.05 e or more.", "A Bader charge is not an oxidation state: in a salt it's usually smaller, and in an alloy it also counts how the atoms share the space.", "Our own script averages the atoms' charges, and gives any maximum of the density on a bond between two like atoms of a non-metal or metalloid to those atoms.", "The remaining notes are on the crystal's structure and ground state.", "The gap in r²SCAN is typically 20 to 30% too narrow, by our tests."], "values": {"mean_charges_e": {"Ba": 1.59, "S": 4.05, "O": -1.44}, "charges_of_unlike_sites_e": {"O1": -1.39, "O2": -1.46, "O3": -1.45, "O4": -1.46}, "mean_basin_volumes_Å3": {"Ba": 26.1, "S": 3.6, "O": 17.0}}, "structure": {"cell": {"a": 14.367, "b": 5.845, "c": 7.504, "beta": 116.17}, "sites": [["Ba", "4i", 0.0224, 0, 0.2736], ["Ba", "4i", 0.3473, 0, 0.8906], ["S", "4i", 0.3315, 0, 0.3525], ["O", "4g", 0, 0.2479, 0], ["O", "4i", 0.221, 0, 0.3153], ["O", "4i", 0.3995, 0, 0.5679], ["O", "8j", 0.1489, 0.2918, 0.7412]], "relaxed_in": "r²SCAN", "starting_structure": "a calculated one from the Open Quantum Materials Database"}, "ground_state": {"method": "r²SCAN", "program": "our DFT code", "energy_above_hull_meV_per_atom": 28, "magnetic_order": "none"}, "run_times": {"this_property": ["Our DFT code, r²SCAN single point with Bader charges (16 atoms, 135 k-points): 13 s on 16 vCPUs (AMD EPYC)."]}}